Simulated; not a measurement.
{"formula": "K2AuU2Se6", "space_group": "C2/m", "property": "effective masses", "method": {"name": "r²SCAN+rVV10 without spin–orbit coupling or phonons, as the bare bands' conductivity masses, averaged over each edge's carriers at 300 K", "program": "The DFT code and BoltzTraP2 26.3.1", "known_error": "We have no test on magnets or on bands as narrow as its holes', whose masses depend strongly on the functional, and whose real carriers often hop as small polarons."}, "notes": ["A carrier's mass is the harmonic mean over directions.", "The distance to the next band is the least at one k-point, among the states within 0.1 eV of the edge.", "The masses are averaged over magnetic domains.", "The moments are held in their order, which a real crystal may have lost at 300 K. Another order, even of nearly the same energy, can halve or double a heavy mass.", "Values are capped at 50 mₑ. A heavier mass is only rough, and the interpolation's noise can make it far too light.", "In reality an actinide's 5f bands are much changed by spin–orbit coupling and by correlation, which are left out, so the figures for any edge that is made of them are only a rough guide.", "The remaining notes are on the crystal's structure and ground state.", "A partly filled 5f shell has several states in r²SCAN, and a calculation can end in one that is up to 0.1 eV per atom above the lowest, with another gap and another ranking of the magnetic orders.", "The ground state's moments on uranium are the spins alone, without the orbital moments that spin–orbit coupling brings. The real moments on uranium, and their order, may be quite different, or they may vanish.", "r²SCAN puts the filled 5f levels of uranium too high and the empty ones too low, so the real gap may be much wider than r²SCAN's.", "r²SCAN+rVV10 can choose the wrong magnetic order, or give one to a crystal that really has none."], "caution": "Some of these results are doubtful; see the notes after them.", "values": {"electron_mass_mₑ": 2.5, "electron_masses_by_direction_mₑ": {"along b": 1.1, "along a": 4.2, "normal to the ab plane": "over 50"}, "electron_density_of_states_mass_mₑ": 5.5, "effective_density_of_conduction_states_at_300_K_per_cm3": 3.2e+20, "distance_to_the_next_conduction_band_of_its_spin_eV": 0.19, "hole_mass_mₑ": 3.6, "hole_masses_by_direction_mₑ": {"along b": 1.6, "at 2° from a": 5.7, "at 2° from the normal to the ab plane": "over 50"}, "hole_density_of_states_mass_mₑ": 5.8, "effective_density_of_valence_states_at_300_K_per_cm3": 3.5e+20, "distance_to_the_next_valence_band_of_its_spin_eV": 0.28}, "structure": {"cell": {"a": 6.777, "b": 13.271, "c": 7.946, "beta": 104.59}, "sites": [["K", "4g", 0, 0.1463, 0], ["Au", "2c", 0, 0, 0.5], ["U", "4h", 0, 0.3382, 0.5], ["Se", "4i", 0.2557, 0, 0.3183], ["Se", "8j", 0.2485, 0.1938, 0.7135]], "relaxed_in": "r²SCAN+rVV10", "starting_structure": "a calculated one from the Alexandria database"}, "ground_state": {"method": "r²SCAN+rVV10", "program": "dft", "energy_above_hull_meV_per_atom": 97, "magnetic_order": "antiferromagnetic"}, "notes_on_the_results": {"notes": ["Electrons: 1.07 mₑ along b, 4.16 along a and 180 normal to the ab plane, with a harmonic mean of 2.55. Their density-of-states mass, with all bands and valleys, is 5.45 mₑ. At the edge's own wavevector, the next band of its spin lies 0.34 eV higher. Among the states within 0.1 eV of the edge, that vertical distance falls to about 0.19 eV.", "Holes: 1.55 mₑ along b, 5.71 at 2° from a and 75 at 2° from the normal to the ab plane, with a harmonic mean of 3.60. Their density-of-states mass, with all bands and valleys, is 5.81 mₑ. At the edge's own wavevector, the next band of its spin lies 0.52 eV lower. Among the states within 0.1 eV of the edge, that vertical distance falls to about 0.28 eV.", "HSE06 puts a band edge in another valley, so the masses may differ from these.", "The gap of these bands, 0.31 eV, is well under HSE06's, 0.84, so their edges may be other states than the real ones, or have other shapes.", "The magnetic cell is twice as large as the crystal's primitive cell. That folds the bands, so the next band can be the same one, brought from another wavevector.", "The remaining notes are on the crystal's structure and ground state.", "The ground state's band edges weren't searched for again with spin–orbit coupling, so its gap with that may be too wide."]}, "run_times": {"this_property": ["r²SCAN+rVV10 single point with band energies, 6 runs (22 atoms, 144 k-points, spin-polarised): from 3.2 min (bands at 46 k-points) to 10 min (bands at 320 k-points) on 16 vCPUs (Intel Xeon), summing to 36 min.", "BoltzTraP2, band interpolation and Boltzmann transport (22 atoms, 12 bands, 555 irreducible k-points): 8 s on 4 vCPUs (AMD EPYC).", "Together these used 9.7 vCPU-hours."]}}